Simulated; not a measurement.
{"formula": "Ba2InSbSe5", "space_group": "Cmc2_1", "property": "Mössbauer parameters", "of": {"nucleus": "121Sb"}, "method": {"name": "r²SCAN+rVV10", "program": "dft", "known_error": "In our tests its isomer shifts missed 16 measured ones by 0.5 mm/s on average, and its quadrupole couplings missed 83 measured ones of various elements, three of them Sb's, by 10% in the median."}, "notes": ["The parameters are for atoms at rest. Velocities are for the γ ray of 37.13 keV. The coupling is eQVzz, for the ground level's tabulated quadrupole moment Q of −543 mb (Stone, IAEA, INDC(NDS)-0833, 2021).", "The isomer shift is against InSb, from the density at the nucleus by a straight line that is fitted to the measured shifts of 16 sites. In our tests that line put InSb itself at +0.47 mm/s, and not at zero. How well it ranks similar crystals hasn't been tested.", "Spin–orbit coupling is left out, which can move the gradients at and beside In and Sb. In our tests it moved some heavy elements' by next to nothing, and Bi's in Bi₂Se₃ by over half.", "The remaining notes are on the crystal's structure and ground state.", "Without spin–orbit coupling, a narrow gap in r²SCAN+rVV10 of a compound of Sb, Te, Hg or Tl can be too wide as well as too narrow."], "values": {"sites": {"Sb": {"isomer_shift_mm_per_s": -7.42, "quadrupole_coupling_mm_per_s": 5.93, "Vzz_1e21_V_per_m2": -13.5, "asymmetry": 0.08, "Vzz_axis": "along b (towards a neighbouring Se)"}}}, "structure": {"cell": {"a": 4.304, "b": 19.022, "c": 13.157}, "sites": [["Ba", "4a", 0, 0.1134, 0], ["Ba", "4a", 0, 0.1297, 0.3788], ["In", "4a", 0, 0.4393, 0.2418], ["Sb", "4a", 0, 0.218, 0.6658], ["Se", "4a", 0, 0.0439, 0.6306], ["Se", "4a", 0, 0.2836, 0.0252], ["Se", "4a", 0, 0.3104, 0.3213], ["Se", "4a", 0, 0.3545, 0.687], ["Se", "4a", 0, 0.4963, 0.9121]], "relaxed_in": "r²SCAN+rVV10", "starting_structure": "a measured one from the Crystallography Open Database"}, "ground_state": {"method": "r²SCAN+rVV10", "program": "dft", "energy_above_hull_meV_per_atom": 0, "magnetic_order": "none"}, "notes_on_the_results": {"notes": ["By Löwdin's projections, Sb's valence shell holds 1.91 s and 2.38 p electrons, of which the p orbital along the axis of Vzz holds 0.83 electrons, and the two across it 0.78 each on average. These counts move charge from anions to cations, so they compare only between sites with like neighbours, and to about 0.03 electron. In our tests an imbalance of under 0.2 electron followed the gradient poorly. In a few test crystals an s electron was worth about −19 mm/s of shift, and a p electron +1."]}, "run_times": {"this_property": ["r²SCAN+rVV10 single point with electric field gradients (18 atoms, 80 k-points): 24 s on 16 vCPUs (AMD EPYC).", "r²SCAN+rVV10 single point (18 atoms, 80 k-points): 30 s on 16 vCPUs (AMD EPYC).", "Together these used 14 vCPU-minutes."]}}